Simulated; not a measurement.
{"material": "amorphous Si₅₃Al₄₀Ba₇ oxynitride with 10% N", "family": "silicate glasses and oxynitrides", "design": {"base": "Si", "second": "Ba", "second_percent": 7, "third": "Al", "third_percent": 40, "fourth": null, "fourth_percent": 0, "nitrogen": 10}, "nominal_atomic_percent": {"Al": 15.11, "Ba": 2.64, "N": 6.22, "O": 56.01, "Si": 20.02}, "method": "One cell of this glass, which learned potentials quenched from the melt and DFT then relaxed. One cell's values scatter about the glass's. Springs kept the hot anions from pairing. So fast a quench leaves more disorder than a real glass has, and the composition may really crystallise or unmix. VASP then calculated the cells in r²SCAN+rVV10 at one k-point, without spin. A cell counts as relaxed if no force is over 0.15 eV/Å. A learned potential proposes how the ions follow a strain or a field, and directions in which it slides are pinned. That can leave one cell's modulus a fifth too high. The moduli are Voigt's averages, an upper bound. Neighbours are counted within 1.32 times the cation's usual distance to its three nearest anions, and their means are over the cations. The mean bond length averages each kind of bond's median. The formation energy is from the elements' crystals and molecules, whose runs had their own cutoff and k-meshes, with no correction. The electrons' responses are plain r²SCAN's. The spectrum is of independent electrons on a finer mesh, with the empty bands raised by HSE06's shift. Tauc's line is fitted where α is 30,000 to 200,000 per cm, and no gap is given where it ends well below the cells' lowest transitions. The index is at 633 nm, from ε∞ in a finite field, with that spectrum's dispersion.", "check_against_measurements": {"summary": "Against measurements on dense films and bulk glasses of oxides and oxynitrides, this method's mean error, and its root-mean-square error in a change, were: density 1% low and 5% (45 cases); Young's modulus 18% low and 21% (29 cases); index 1% high and 3% (34 cases); dielectric constant κ 3% low and 37% (76 cases); Tauc gap 13% low and 23% (31 cases, and 1 with no value). Over amorphous materials of all sorts, they were 1% high and 2% for 50 bond lengths, and 1% high and 13% for 53 coordination numbers. No formation energy or thermal conductivity was compared.", "properties": {"density": {"bar": "met", "least_change_taken_as_resolved": "12%"}, "Young's modulus": {"bar": "missed, with an error in a change of 21% (23% among films), against a bar of 11% and 64% for predicting no change", "least_change_taken_as_resolved": "26%"}, "refractive index": {"bar": "missed, with an error in a change of 4.1% among films, against a bar of 3.5% and 19% for predicting no change", "least_change_taken_as_resolved": "7%"}, "dielectric constant κ": {"bar": "missed, with an error in a change of 37% (45% among films), against a bar of 15% and 90% for predicting no change", "least_change_taken_as_resolved": "57%"}, "Tauc gap": {"bar": "missed, with an error in a change of 23%, against a bar of 9% and 39% for predicting no change", "least_change_taken_as_resolved": "26%"}, "mean bond length": {"bar": "missed, with an error in a change of 2.7% among films, against a bar of 2% and 22% for predicting no change", "least_change_taken_as_resolved": "4%"}, "mean coordination number": {"bar": "missed, with an error in a change of 13% (15% among films), against a bar of 10% and 69% for predicting no change", "least_change_taken_as_resolved": "17%"}}}, "atoms_in_the_cell": {"Al": 16, "Ba": 2, "N": 6, "O": 57, "Si": 20}, "density_g_per_cm3": 2.86, "youngs_modulus_gpa": 96.287, "mean_coordination": 4.316, "mean_bond_length_angstrom": 1.806, "formation_energy_ev_per_atom": -2.857, "static_dielectric_constant": 6.229, "refractive_index": 1.612, "tauc_gap_ev": 5.971, "bulk_modulus_gpa": 65.89, "shear_modulus_gpa": 38.317, "electronic_dielectric_constant": 2.559, "hse06_gap_between_levels_at_gamma_ev": 4.967, "failures": [], "structure_from_the_learned_potential": {"cubic_cell_side_angstrom": 10.967, "positions_angstrom": {"Al": [[3.006, 4.078, 1.116], [1.4, 8.348, 4.501], [1.404, 10.454, 6.678], [7.994, 6.443, 3.498], [7.364, 10.011, 2.887], [4.61, 10.691, 2.645], [10.308, 7.959, 0.217], [4.66, 1.58, 0.691], [7.563, 7.087, 9.214], [6.099, 8.022, 1.059], [3.949, 10.66, 8.168], [3.847, 9.761, 10.762], [0.614, 3.377, 8.76], [0.912, 6.112, 2.243], [0.321, 2.116, 5.827], [9.528, 1.486, 1.212]], "Ba": [[0.022, 5.671, 6.054], [7.305, 1.116, 6.593]], "N": [[3.36, 5.481, 10.79], [6.405, 5.371, 3.937], [3.301, 2.582, 0.184], [10.158, 2.669, 2.493], [7.005, 8.636, 8.463], [1.609, 0.876, 5.574]], "O": [[2.638, 9.995, 9.596], [2.509, 3.782, 8.847], [10.809, 6.263, 0.736], [5.381, 1.381, 2.309], [9.275, 7.034, 9.97], [8.568, 4.845, 0.141], [0.491, 10.462, 8.153], [2.911, 9.68, 7.057], [2.3, 7.032, 1.716], [2.96, 6.081, 7.932], [7.211, 2.93, 8.724], [6.109, 1.781, 10.806], [1.817, 9.816, 3.617], [5.791, 9.406, 2.326], [9.901, 0.885, 5.833], [7.502, 0.304, 9.219], [8.793, 2.035, 10.725], [0.367, 9.0, 10.399], [6.539, 6.623, 10.607], [4.498, 7.911, 7.615], [3.896, 10.908, 1.053], [6.996, 0.383, 3.985], [0.088, 3.224, 7.148], [7.828, 8.491, 3.674], [6.432, 8.233, 5.856], [8.486, 10.882, 1.824], [1.097, 1.969, 9.627], [7.672, 2.663, 2.571], [4.923, 6.66, 1.939], [3.843, 0.231, 4.064], [5.065, 4.609, 8.783], [9.92, 8.64, 1.719], [4.025, 4.31, 2.557], [5.429, 10.367, 7.133], [2.295, 7.482, 5.792], [7.06, 9.191, 0.083], [8.384, 3.612, 4.833], [0.538, 3.407, 4.574], [5.976, 2.709, 4.564], [8.625, 6.818, 5.219], [7.512, 6.873, 1.782], [10.024, 10.285, 3.703], [5.112, 10.228, 9.634], [9.107, 5.153, 2.949], [10.827, 0.277, 1.242], [6.44, 4.13, 6.561], [1.781, 1.642, 3.002], [0.596, 6.944, 3.745], [3.605, 1.343, 8.63], [4.31, 8.16, 0.255], [6.272, 4.561, 1.337], [8.697, 9.571, 5.906], [1.406, 4.278, 2.134], [7.562, 5.582, 8.36], [1.551, 7.994, 8.323], [10.722, 4.711, 9.476], [0.301, 9.319, 5.713]], "Si": [[10.008, 10.183, 2.089], [2.695, 2.238, 9.624], [6.775, 4.095, 4.99], [3.52, 5.108, 9.089], [7.276, 5.627, 0.708], [2.862, 7.712, 7.32], [2.23, 0.403, 4.079], [5.369, 5.162, 2.593], [8.924, 3.569, 3.224], [1.186, 9.385, 9.109], [10.03, 10.329, 5.293], [6.531, 1.804, 3.34], [5.806, 8.78, 7.243], [7.421, 1.814, 9.95], [9.894, 5.546, 10.509], [6.544, 4.356, 8.171], [3.604, 6.789, 0.845], [7.93, 8.275, 5.291], [0.785, 2.933, 3.03], [6.734, 9.863, 9.625]]}}, "structure_relaxed_by_dft": {"cubic_cell_side_angstrom": 10.954, "positions_angstrom": {"Al": [[3.002, 4.073, 1.125], [1.396, 8.342, 4.486], [1.409, 10.447, 6.659], [7.995, 6.438, 3.497], [7.379, 9.996, 2.878], [4.617, 10.673, 2.648], [10.28, 7.943, 0.22], [4.653, 1.571, 0.697], [7.541, 7.08, 9.207], [6.091, 8.009, 1.064], [3.951, 10.648, 8.161], [3.836, 9.747, 10.749], [0.606, 3.371, 8.751], [0.9, 6.107, 2.241], [0.315, 2.123, 5.812], [9.539, 1.476, 1.201]], "Ba": [[0.05, 5.668, 6.044], [7.321, 1.124, 6.586]], "N": [[3.351, 5.475, 10.782], [6.403, 5.374, 3.941], [3.296, 2.58, 0.193], [10.159, 2.667, 2.473], [7.002, 8.631, 8.443], [1.607, 0.885, 5.558]], "O": [[2.626, 9.97, 9.586], [2.484, 3.781, 8.849], [10.793, 6.251, 0.733], [5.37, 1.378, 2.313], [9.247, 7.024, 9.965], [8.548, 4.831, 0.149], [0.488, 10.461, 8.127], [2.911, 9.676, 7.05], [2.286, 7.033, 1.714], [2.958, 6.078, 7.925], [7.197, 2.924, 8.725], [6.105, 1.761, 10.805], [1.802, 9.812, 3.6], [5.799, 9.394, 2.328], [9.89, 0.894, 5.823], [7.495, 0.304, 9.207], [8.802, 2.033, 10.704], [0.333, 8.987, 10.369], [6.514, 6.612, 10.596], [4.494, 7.908, 7.614], [3.893, 10.89, 1.058], [7.001, 0.378, 3.975], [0.085, 3.219, 7.139], [7.838, 8.475, 3.669], [6.416, 8.228, 5.835], [8.494, 10.874, 1.805], [1.076, 1.964, 9.63], [7.673, 2.654, 2.559], [4.911, 6.66, 1.947], [3.842, 0.216, 4.066], [5.046, 4.582, 8.77], [9.918, 8.623, 1.729], [4.011, 4.308, 2.568], [5.427, 10.368, 7.12], [2.302, 7.483, 5.772], [7.064, 9.171, 0.084], [8.383, 3.606, 4.818], [0.538, 3.415, 4.564], [5.972, 2.709, 4.552], [8.621, 6.804, 5.223], [7.5, 6.864, 1.784], [9.998, 10.289, 3.698], [5.105, 10.211, 9.622], [9.112, 5.154, 2.942], [10.846, 0.273, 1.24], [6.446, 4.095, 6.559], [1.799, 1.655, 2.992], [0.587, 6.939, 3.743], [3.576, 1.336, 8.63], [4.308, 8.154, 0.259], [6.251, 4.556, 1.348], [8.687, 9.563, 5.906], [1.402, 4.287, 2.127], [7.539, 5.577, 8.354], [1.54, 7.988, 8.302], [10.701, 4.704, 9.461], [0.308, 9.312, 5.7]], "Si": [[10.018, 10.171, 2.084], [2.678, 2.234, 9.63], [6.774, 4.093, 4.984], [3.507, 5.1, 9.086], [7.255, 5.617, 0.712], [2.86, 7.706, 7.306], [2.231, 0.412, 4.067], [5.354, 5.163, 2.611], [8.927, 3.564, 3.205], [1.168, 9.38, 9.092], [10.017, 10.322, 5.289], [6.531, 1.803, 3.332], [5.802, 8.776, 7.228], [7.418, 1.809, 9.947], [9.872, 5.531, 10.499], [6.53, 4.343, 8.165], [3.595, 6.786, 0.848], [7.924, 8.263, 5.289], [0.79, 2.94, 3.019], [6.733, 9.847, 9.612]]}}, "run_times": ["melt and quench on the learned potential PET-MAD-S 1.6 (with VASP's single points, to correct its pressure), 6 runs (96 to 103 atoms): 6,556 to 7,906 s each on 4 vCPUs (AMD EPYC).", "r²SCAN+rVV10 relaxation in VASP, 6 runs (96 to 103 atoms): 332 to 1,507 s each on 16 vCPUs (AMD EPYC).", "r²SCAN response to a field in VASP, 4 runs (98 to 103 atoms): 1,037 to 2,623 s each on 16 vCPUs (AMD EPYC, Intel Xeon).", "r²SCAN+rVV10 force constants in VASP, 4 runs (98 to 103 atoms): 447 to 1,195 s each on 16 vCPUs (AMD EPYC, Intel Xeon).", "r²SCAN+rVV10 elastic constants in VASP, 6 runs (96 to 103 atoms): 659 to 1,366 s each on 16 vCPUs (AMD EPYC, Intel Xeon).", "HSE06 levels in VASP, 4 runs (98 to 103 atoms): 109 to 432 s each on 16 vCPUs (AMD EPYC).", "r²SCAN optical spectrum in VASP, 4 runs (98 to 103 atoms): 516 to 1,350 s each on 16 vCPUs (AMD EPYC)."]}